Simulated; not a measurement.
{"formula": "SnO2", "space_group": "P4_2/mnm", "property": "point defect", "of": {"defect": "interstitial Cu"}, "method": {"name": "DD-RSH-CAM supercell at one k-point, with the atoms relaxed from where r²SCAN left them after a search in PBEsol, and corrected for its size, with r²SCAN's changes of energy in a larger supercell of 144 atoms", "program": "VASP 6.6.1, with our DFT code for the band gap and the permittivities, and pydefect 0.10.1 for the correction", "known_error": "Only four levels of V to Ni in semiconductors were checked, which were 0.5 eV from measured ones on average and up to 1.2; those tests had no larger supercell and no relaxation in the hybrid. This method failed a later check on impurities of many sorts, though it would have passed without the cases in Ge. It missed 6 of 24 measured levels, and we allowed at most a fifth. With each missed one put at a band edge, it was off by 19% of the gap on average, and a guess of mid-gap by 28%. That leaves out 82 more, which it hadn't settled or hadn't been run for. Of the 17 in hosts other than Ge it missed 3, and was off by 14%, against that guess's 25%."}, "notes": ["Charges from +3 to −1 were calculated, in a supercell of 72 atoms whose images lie 9.5 Å apart. There, at one mean-value k-point, away from Γ, VASP relaxed 14 defect structures with PBEsol, and then, with r²SCAN, the best at each charge that the defect held. A relaxation stops, often at its first step in the second functional, once it is predicted to gain under 4 meV more in the first or 8 meV in the second, and that gain is counted. One that runs out of steps may have up to 50 meV left. The size correction (after Kumagai and Oba) uses a static permittivity of 9.6 to 11.9 by axis.", "Where Cu has a partly filled d or f shell, its levels are less sure, since its starting structures and spins come from semilocal functionals, and a hybrid too can misplace such a shell.", "Each charge's spin was chosen at a k-point that splits degenerate levels, and in PBEsol unless another came close there, so a higher one may be the true one. Only its likeliest places were calculated, so a lower one may have been missed. Only the nearest neighbours are listed, so longer bonds may be left out.", "The remaining notes are on the crystal's structure and ground state.", "The gap of an oxide of Zn, Cd, In or tetravalent Sn in r²SCAN is often half the real one."], "caution": "Some of these results are doubtful; see the notes after them.", "values": {"host_band_gap_eV": 4.15, "stable_charges": null, "transition_levels": [{"charges": "+3/+2", "above_valence_band_eV": 0.3, "below_conduction_band_eV": 3.84}, {"charges": "+2/+1", "above_valence_band_eV": null, "below_conduction_band_eV": null}, {"charges": "+1/0", "above_valence_band_eV": null, "below_conduction_band_eV": null}], "capture_of_a_carrier": {"charge_before": 3, "captures": "electron", "zero_phonon_line_eV": 3.84, "relaxation_energy_eV": 1.22, "mean_phonon_energy_meV": 68, "huang_rhys_factor": 18.1, "classical_barrier_to_nonradiative_capture_eV": 1.4, "emission_peak_if_radiative_eV": 2.62, "emission_width_at_300_K_eV": 0.73}}, "structure": {"cell": {"a": 4.76, "c": 3.201}, "sites": [["Sn", "2a", 0, 0, 0], ["O", "4f", 0.3059, 0.3059, 0]], "relaxed_in": "r²SCAN", "starting_structure": "a measured one from the Crystallography Open Database"}, "ground_state": {"method": "r²SCAN", "program": "our DFT code", "energy_above_hull_meV_per_atom": 0, "magnetic_order": "none"}, "notes_on_the_results": {"notes": ["VASP then relaxed the perfect cell and four of the defect's structures in DD-RSH-CAM, on the same lattice. The perfect cell's atoms moved by up to 0.01 Å, which gained 0.01 eV, and the defect's structures were given the same moves beforehand. The valence-band top is the perfect cell's highest level, moved by r²SCAN's step from its k-point to the true top. The gap of 4.15 eV is DD-RSH-CAM's by our DFT code on r²SCAN's structure, plus the 0.01 eV by which relaxing widened it at the cell's k-point. These values leave out spin–orbit coupling, which hardly changes the ground state's gap. DD-RSH-CAM's share of exact exchange falls from 100% at short range to 24% at long range, which is the inverse of the crystal's electronic permittivity, and is half way between at 0.3 Å.", "With r²SCAN, VASP also relaxed the states that are stable or nearly so in a larger supercell, of 144 atoms whose images lie 13.5 Å apart, and corrected them likewise. That changed their energies by +0.09 eV at +3, +0.03 eV at +2 and +0.02 eV at +1. DD-RSH-CAM wasn't run in that cell, and its energies at those charges are given the same changes.", "As the Fermi level rises through the gap, the defect's charge seems to go from +3 to +2, then +1, then 0. (+3/+2) lies 0.30 eV above the valence-band top and 3.84 eV below the conduction-band bottom. (+2/+1) isn't settled: at a charge of +1, a further electron may well be held like the one before it, but this method can't show by how much. (+1/0) isn't settled: at a charge of +1, a further electron may well be held like the one before it, but this method can't show by how much. It isn't known whether the defect can turn negative.", "Counting from the valence-band top, the study from r²SCAN's energies, in HSE06's gap of 2.8 eV, has (+3/+2) at 0.30 eV; (+2/+1) at 2.19 eV; (+1/0) shallow, about 0.025 eV from the conduction-band bottom by a hydrogen-like model. That puts (+3/+2) 2.54 eV and (+2/+1) 0.65 eV below HSE06's conduction-band bottom.", "At a charge of +2, with one unpaired electron and 83% of the atoms' spin on one Cu, it has 6 O at 1.84 to 2.21 Å. At a charge of +3, with two unpaired electrons and 59% of the atoms' spin on one Cu, it has 6 O at 1.84 to 2.03 Å.", "In DD-RSH-CAM some of the charge is in a band at a charge of 0, so that state is left out.", "The defect's own relaxation in DD-RSH-CAM gained 0.12 eV at +3, 0.03 eV at +2 and 0.02 eV at +1.", "At a charge of +3 the defect can capture an electron from the conduction-band bottom, which frees 3.84 eV. The atoms then move, by 1.9 amu^½ Å in mass-weighted distance, and give 1.22 eV to phonons, so the emission peaks at 2.62 eV. Of that relaxation, 0.27 eV is the correction for the cell's size, mostly for the ions' polarisation beyond it. The motion and its forces are only those within the cell. By the forces that set off that motion, the phonons' mean energy is 68 meV, and so the Huang–Rhys factor is 18. That makes the band 0.68 eV wide at half its height in the cold, and 0.73 eV at 300 K. The two states' parabolas cross 1.4 eV up, which is the classical barrier to capture without light. Any error in DD-RSH-CAM's gap passes into these energies. Stiff modes rule the phonons' mean energy, so the Huang–Rhys factor is a lower bound. This isn't the light of a transition within Cu's own d or f shells, which wasn't calculated. This hybrid's light wasn't checked against measurement.", "These further numbers aren't settled. A state at a charge of 0 isn't counted, since some of the charge is in a band. If it is counted, then by DD-RSH-CAM's own states, at +3, +2, +1 and 0, (+2/+1) lies 0.09 eV inside the conduction band, and (+1/0) lies 0.36 eV inside the conduction band. The energy of so spread an electron depends on the cell. At its one k-point, the perfect crystal's lowest empty level lies 1.06 eV above the conduction-band bottom, and the electron gains up to 0.45 eV by exchange with itself.", "In r²SCAN another spin lay about as low at a charge of +3. The hybrid may not have been run with that spin, so such a charge may be more stable than it seems here.", "In the study in r²SCAN, the last hole at a charge of +3 is bound hardly more deeply, if at all, than one that traps itself in the perfect crystal, which gains 0.19 eV with its self-interaction avoided. So it may belong or pass to the host, and that charge may not be stable. In our tests on nine oxides of Zn, Cd or main-group metals, DD-RSH-CAM's gap was always wider than the measured one, by 0.7 eV on average. So this gap may be too wide, and levels may lie nearer one edge or both than is given.", "The functionals r²SCAN and HSE06 agree that this defect can turn positive (a donor level), but not on its charges: in r²SCAN it is stable at a charge of +3, +2, +1 and 0; in HSE06 at +2, +1 and 0. A level counts here however deep it is, and needn't dope the crystal. The defect has no settled list of charges in DD-RSH-CAM. Of the levels that can be compared, (+3/+2) differs most: r²SCAN and DD-RSH-CAM put it 11% and 7% of the way up their gaps, and differ by 4% of the gap. Levels that aren't settled in DD-RSH-CAM are left out of this comparison, and the functionals may differ more on those. These results aren't independent: each hybrid starts from r²SCAN's structures and spins and tries no other charge, and r²SCAN takes HSE06's band edges.", "Across a series of dopants between the atoms in this crystal, r²SCAN and HSE06 agree on the trend of the levels that both give as values. Among 9 dopants, 13 pairs of those levels have the same charges and lie at least 5% of the gap apart in some functional, and both put 13 of these pairs in the same order. That leaves out any level that one of them doesn't settle, on which they may agree less. On whether a dopant can turn positive, negative, both or neither anywhere in the gap, they agree for 8 of the 8 whose stable charges both give. DD-RSH-CAM has too few of those levels to be compared."]}, "run_times": {"this_property": ["Our DFT code, r²SCAN DFPT permittivity and Born charges with their ground state (6 atoms, 192 k-points, further k-points of its own for the field's response): 23 s on 4 vCPUs (Intel Xeon 6975P-C).", "Our DFT code, RPA@r²SCAN dielectric matrix at one q-point with its ground state (6 atoms, 8 k-points, 651 empty bands, 150 eV screening cutoff): 4 s on 4 vCPUs (AMD EPYC).", "Our DFT code, DD-RSH-CAM single point (6 atoms, 175 k-points): 8 s on 16 vCPUs (AMD EPYC).", "Our DFT code, r²SCAN single point (6 atoms, 175 k-points): 2 s on 4 vCPUs (AMD EPYC).", "Our DFT code, HSE06 single point (6 atoms, 175 k-points): 9 s on 16 vCPUs (AMD EPYC).", "Our DFT code, r²SCAN single point with band energies (6 atoms, 250 k-points, bands at 4 k-points): 5 s on 4 vCPUs (AMD EPYC).", "Our DFT code, r²SCAN DFPT Γ-point phonons, permittivity and Born charges with their ground state (6 atoms, 192 k-points, further k-points of its own for the field's response): 4 s on one H100 GPU.", "pydefect, finite-size charge corrections, 26 runs: 2 to 4 s each on 4 vCPUs (AMD EPYC), summing to 62 s.", "Its runs, timed or not, include those on the perfect crystal, and the semilocal search for the defect's structures."]}}